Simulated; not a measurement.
{"property": "core-level binding energies and their shifts (XPS)", "surface": "bare Ti(0001)", "species": "What this step leaves on the surface.", "step": "Dissociative adsorption, on bare Ti(0001): CoCp(CO)₂ dissociates at its bond to CO", "equation": "CoCp(CO)₂ → Co(C₅H₅)(CO)* + CO*", "notation": "A star marks what is bound to the surface. Cp is cyclopentadienyl and CO is carbonyl.", "molecules": ["CoCp(CO)₂, dicarbonyl(cyclopentadienyl)cobalt"], "structure_from": "r²SCAN+rVV10 in our DFT code relaxed it, after a search with a learned potential. In that functional the step's energy is -7.30 eV, where a negative one is downhill. That doesn't show that the step occurs, and the product may have lower forms.", "series": ["Core levels after a step on several surfaces: CoCp(CO)₂ dissociates at its bond to CO, changing the surface"], "slab": "The slab was cut from the bulk crystal, with 4 atomic layers. The lowest 2 are held at the bulk's places. Here its cell has 64 Ti, Co, 7 C, 5 H and 2 O in all, on 1.19 nm², which makes 0.84 of the added species per nm². This slab's lowest state is magnetic in r²SCAN+rVV10, and more weakly so in RPBE, which wasn't checked against a measurement.", "definition": "A binding energy is the energy that takes one electron out of that atom's core shell, with the other electrons relaxed and the nuclei held, as in the main line of an X-ray photoelectron spectrum (XPS). It counts from the Fermi level. For a shift from a gas, the clean face's work function is added. A shift is this line less the other, so that a positive one is a higher binding energy. Its initial-state part is the change in the depth of the shell's Kohn–Sham level without a hole, and its final-state part is the rest, which is negative where the hole is better screened. Satellites, multiplets and vibrations are left out.", "method": "Plane-wave PAW DFT in VASP 6.6.1, in r²SCAN, RPBE and PBEsol, all on that one structure, with a cutoff of 450 eV, real-space projectors, Gaussian smearing of 0.15 eV, a Γ-centred 3×3 mesh, and the Coulomb kernel cut off across the vacuum. The PAW files are Ti_sv, Co, C, H and O. Each energy is the difference of two self-consistent total energies, with and without the hole (ΔSCF). The hole is spherical and has no spin, and the rest of the core is frozen. The runs have no spin. The electron goes to the Fermi level. Our own classical correction, for a charge and its mirror image with the calculated dipole, takes out the repulsion of the hole's periodic images. Charges are Bader's, from critic2, and count the hole's own. They're only a rough guide to a shift, since a hole makes its atom's basin swell, and the border between two atoms of one element moves easily. So a species' gain of Bader electrons overstates what the hole draws from the slab, most of all where its atom is bonded to the surface. A bond here is a distance within about 0.4 Å of the sum of two covalent radii.", "scale": "The calculation gives only differences, so each functional is made to match one measured line of each element, which no shift depends on: Co 2p3/2 at 778.06 eV from the Fermi level in CoTe₂ (as given by Shelke et al., 2025); O 1s at 539.9 eV in H2O gas (as given by Ozaki et al., 2016); C 1s at 290.84 eV in CH4 gas (as given by Wang and Chong, 2025); Ti 2p3/2 at 453.8 eV from the Fermi level in titanium (as given by the X-Ray Data Booklet).", "known_errors": "Our lab check was on faces of metals, clean and with atoms or small molecules. r²SCAN missed 19 measured shifts of the substrate's own top atoms by 0.07 eV on average, or 20% of their mean size (RPBE by 0.06 eV and PBEsol by 0.06 eV), and by 0.1 at most, and had the right sign in 15 of the 15 of 0.2 eV or more. It missed 34 binding energies by 0.20 eV on average, or 0.05% (RPBE by 0.26 eV and PBEsol by 0.27 eV), and by 0.7 at most. In a change of those from one species or surface to another it missed by 0.29 eV, or 23% of the changes' mean size. That met our own marks. It had no case like this one, with such a species on this sort of substrate, so these values' errors may be larger. A transition metal's own line in a compound is less sure: r²SCAN missed 6 measured shifts of Ti, Cr, Fe and Co between gases by 0.45 eV on average, or 18% (HSE06 by 0.30 eV). The scale of Co is set in a metallic crystal, and carries over to other materials less well. On such scales r²SCAN's binding energies of gases were off from measurements by -0.1 to +0.1 eV for Sn, -1.2 to -0.3 eV for Ti, -1.1 to -0.3 eV for Cr, +0.3 to +0.4 eV for Fe and +0.2 to +0.9 eV for Co (at most 0.3%), and no other element was tested. A distance between such a line and another element's has that error too, and shifts between like compounds should be surer. On the molecules by which we chose the PAW files, r²SCAN's shifts differed on average from those of all-electron PySCF, whose whole core relaxes, by 0.04 eV for Co (5%; 2 molecules; 0.17 eV in the final-state part alone), 0.03 eV for O (2%; 8 molecules; 0.05 eV in the final-state part alone), 0.05 eV for C (1%; 10 molecules; 0.03 eV in the final-state part alone) and 0.09 eV for Ti (3%; 3 molecules; 0.10 eV in the final-state part alone). In tests on Al, Cu or Ru, a line moved by 0.02 eV on average and 0.07 at most with the holes twice as far apart, at the same coverage (6 holes, in PBEsol); by 0.01 eV on average and 0.02 at most with a finer k-mesh (6 holes, in PBEsol); by 0.04 eV on average and 0.14 at most with a cutoff of 600 eV and exact projectors (6 holes, in r²SCAN). At the top of a tall species the holes' distance moved one by 0.11 eV. No thicker slab of a metal was tested. No shift of a surface species from a free molecule was checked against measurements, and such a one also has the error of the face's vacuum level. The lines are for this coverage, and include the field of the species in the other cells. In three PBEsol tests outside metals, a quarter of the coverage moved a line by 0.14 to 0.37 eV, or 14 to 27% of the species' change to the vacuum level. A line also depends on its structure: bonds 0.02 Å shorter moved one molecule's Hf 4f by 0.22 eV.", "not_calculated": "The lines of 2 further sorts of atom in or beside the species.", "substrate": {"about": "Its own lines are of a hole in a supercell of 96 atoms of the bulk crystal, at the slab's calculated lattice. The scales' crystals have lattices of their own, so even a pure metal's line can differ a little from the one that sets its scale.", "binding_energy_eV": {"Ti 2p3/2": {"r²SCAN": 453.73, "RPBE": 453.73, "PBEsol": 453.73}}, "clean_face's_work_function_eV": {"r²SCAN": 4.56, "RPBE": 4.31, "PBEsol": 4.49}, "work_function_with_the_species_in_r²SCAN_eV": 3.96}, "lines": [{"line": "Co 2p3/2", "atom": "Co1", "which_is": "Co in C6H5CoO, bonded to 6 C, and to 3 Ti of the surface", "atoms_like_it_with_itself": 1, "bond_lengths_ang": {"C": [1.88, 2.05, 2.06, 2.1, 2.14, 2.14], "surface Ti": [2.39, 2.5, 2.98]}, "height_over_the_clean_face's_outermost_heavy_atom_ang": 1.8, "binding_energy_eV": {"r²SCAN": 778.62, "RPBE": 778.67, "PBEsol": 778.7}, "shifts": [{"from": "free CoCp(CO)2's Co bonded to 7 C", "eV": {"r²SCAN": -3.29, "RPBE": -3.35, "PBEsol": -3.24}, "initial-state_part_in_r²SCAN_eV": -0.07, "final-state_part_in_r²SCAN_eV": -3.22}], "in_r²SCAN": {"bader_charge_without_and_with_the_hole_e": [-0.18, -0.13], "species'_gain_of_bader_electrons_with_the_hole": 0.87, "correction_for_the_hole's_images_already_included_eV": 0.0}}, {"line": "O 1s", "atom": "O2", "which_is": "O in C6H5CoO, bonded to C, and to 3 Ti of the surface", "atoms_like_it_with_itself": 1, "bond_lengths_ang": {"C": [1.4], "surface Ti": [2.03, 2.06, 2.19]}, "height_over_the_clean_face's_outermost_heavy_atom_ang": 1.2, "binding_energy_eV": {"r²SCAN": 532.15, "RPBE": 532.13, "PBEsol": 532.34}, "shifts": [{"from": "free CoCp(CO)2's O bonded to C", "eV": {"r²SCAN": -2.32, "RPBE": -2.42, "PBEsol": -2.25}, "initial-state_part_in_r²SCAN_eV": 0.8, "final-state_part_in_r²SCAN_eV": -3.12}], "in_r²SCAN": {"bader_charge_without_and_with_the_hole_e": [-1.25, -0.79], "species'_gain_of_bader_electrons_with_the_hole": 0.7, "correction_for_the_hole's_images_already_included_eV": 0.0}}, {"line": "C 1s", "atom": "C3", "which_is": "C in CO, bonded to O, and to 3 Ti of the surface", "atoms_like_it_with_itself": 1, "bond_lengths_ang": {"O": [1.37], "surface Ti": [1.95, 2.08, 2.09]}, "height_over_the_clean_face's_outermost_heavy_atom_ang": 1.0, "binding_energy_eV": {"r²SCAN": 283.58, "RPBE": 283.64, "PBEsol": 283.89}, "shifts": [{"from": "free CoCp(CO)2's C bonded to O and Co", "eV": {"r²SCAN": -4.69, "RPBE": -4.6, "PBEsol": -4.49}, "initial-state_part_in_r²SCAN_eV": -0.99, "final-state_part_in_r²SCAN_eV": -3.7}], "in_r²SCAN": {"bader_charge_without_and_with_the_hole_e": [-0.64, -0.9], "species'_gain_of_bader_electrons_with_the_hole": 0.91, "correction_for_the_hole's_images_already_included_eV": 0.0}}, {"line": "C 1s", "atom": "C4", "which_is": "C in C6H5CoO, bonded to O and Co, and to 3 Ti of the surface", "atoms_like_it_with_itself": 1, "bond_lengths_ang": {"O": [1.4], "Co": [1.88], "surface Ti": [2.05, 2.12, 2.14]}, "height_over_the_clean_face's_outermost_heavy_atom_ang": 1.2, "binding_energy_eV": {"r²SCAN": 283.94, "RPBE": 284.03, "PBEsol": 284.28}, "shifts": [{"from": "free CoCp(CO)2's C bonded to O and Co", "eV": {"r²SCAN": -4.33, "RPBE": -4.2, "PBEsol": -4.1}, "initial-state_part_in_r²SCAN_eV": -0.67, "final-state_part_in_r²SCAN_eV": -3.66}], "in_r²SCAN": {"bader_charge_without_and_with_the_hole_e": [-0.55, -0.86], "species'_gain_of_bader_electrons_with_the_hole": 0.9, "correction_for_the_hole's_images_already_included_eV": 0.0}}, {"line": "C 1s", "atom": "C5", "which_is": "C in C6H5CoO, bonded to H, 2 C and Co, and to Ti of the surface", "atoms_like_it_with_itself": 1, "bond_lengths_ang": {"H": [1.1], "C": [1.43, 1.44], "Co": [2.05], "surface Ti": [2.68]}, "height_over_the_clean_face's_outermost_heavy_atom_ang": 2.7, "binding_energy_eV": {"r²SCAN": 284.85, "RPBE": 284.84, "PBEsol": 284.93}, "shifts": [{"from": "free CoCp(CO)2's C bonded to H, 2 C and Co", "eV": {"r²SCAN": -1.49, "RPBE": -1.65, "PBEsol": -1.59}, "initial-state_part_in_r²SCAN_eV": 0.89, "final-state_part_in_r²SCAN_eV": -2.38}], "in_r²SCAN": {"bader_charge_without_and_with_the_hole_e": [-0.23, -1.27], "species'_gain_of_bader_electrons_with_the_hole": 0.66, "correction_for_the_hole's_images_already_included_eV": -0.01}}, {"line": "C 1s", "atom": "C6", "which_is": "C in C6H5CoO, bonded to H, 2 C and Co", "atoms_like_it_with_itself": 4, "bond_lengths_ang": {"H": [1.08], "C": [1.41, 1.43], "Co": [2.14]}, "height_over_the_clean_face's_outermost_heavy_atom_ang": 3.3, "binding_energy_eV": {"r²SCAN": 284.53, "RPBE": 284.53, "PBEsol": 284.61}, "shifts": [{"from": "free CoCp(CO)2's C bonded to H, 2 C and Co", "eV": {"r²SCAN": -1.82, "RPBE": -1.97, "PBEsol": -1.92}, "initial-state_part_in_r²SCAN_eV": 0.45, "final-state_part_in_r²SCAN_eV": -2.27}], "in_r²SCAN": {"bader_charge_without_and_with_the_hole_e": [-0.12, -1.24], "species'_gain_of_bader_electrons_with_the_hole": 0.66, "range_of_the_like_atoms'_initial-state_shifts_from_this_one_eV": [-0.01, 0.13], "correction_for_the_hole's_images_already_included_eV": -0.02}}, {"line": "O 1s", "atom": "O7", "which_is": "O in CO, bonded to C, and to 3 Ti of the surface", "atoms_like_it_with_itself": 1, "bond_lengths_ang": {"C": [1.37], "surface Ti": [2.07, 2.12, 2.13]}, "height_over_the_clean_face's_outermost_heavy_atom_ang": 1.2, "binding_energy_eV": {"r²SCAN": 532.39, "RPBE": 532.37, "PBEsol": 532.57}, "shifts": [{"from": "free CoCp(CO)2's O bonded to C", "eV": {"r²SCAN": -2.08, "RPBE": -2.19, "PBEsol": -2.02}, "initial-state_part_in_r²SCAN_eV": 0.94, "final-state_part_in_r²SCAN_eV": -3.02}], "in_r²SCAN": {"bader_charge_without_and_with_the_hole_e": [-1.27, -0.8], "species'_gain_of_bader_electrons_with_the_hole": 0.68, "correction_for_the_hole's_images_already_included_eV": 0.0}}, {"line": "Ti 2p3/2", "atom": "Ti8", "which_is": "surface Ti bonded to 10 Ti, and to C, O and Co of the species", "atoms_like_it_with_itself": 1, "bond_lengths_ang": {"Ti": "2.63 to 3.63", "species C": [2.12], "species O": [2.19], "species Co": [2.5]}, "height_over_the_clean_face's_outermost_heavy_atom_ang": -0.3, "binding_energy_eV": {"r²SCAN": 453.52, "RPBE": 453.56, "PBEsol": 453.57}, "shifts": [{"from": "the substrate's own line", "eV": {"r²SCAN": -0.21, "RPBE": -0.17, "PBEsol": -0.17}, "initial-state_part_in_r²SCAN_eV": -0.24, "final-state_part_in_r²SCAN_eV": 0.03}], "in_r²SCAN": {"bader_charge_without_and_with_the_hole_e": [0.29, -0.3], "correction_for_the_hole's_images_already_included_eV": 0.0}}, {"line": "Ti 2p3/2", "atom": "Ti9", "which_is": "surface Ti bonded to 9 Ti, and to C and Co of the species", "atoms_like_it_with_itself": 1, "bond_lengths_ang": {"Ti": "2.72 to 3.09", "species C": [2.68], "species Co": [2.98]}, "height_over_the_clean_face's_outermost_heavy_atom_ang": 0.2, "binding_energy_eV": {"r²SCAN": 453.72, "RPBE": 453.76, "PBEsol": 453.77}, "shifts": [{"from": "the substrate's own line", "eV": {"r²SCAN": 0.0, "RPBE": 0.02, "PBEsol": 0.04}, "initial-state_part_in_r²SCAN_eV": 0.16, "final-state_part_in_r²SCAN_eV": -0.16}], "in_r²SCAN": {"bader_charge_without_and_with_the_hole_e": [0.27, -0.31], "correction_for_the_hole's_images_already_included_eV": 0.0}}, {"line": "Ti 2p3/2", "atom": "Ti10", "which_is": "surface Ti bonded to 9 Ti, and to C and O of the species", "atoms_like_it_with_itself": 3, "bond_lengths_ang": {"Ti": "2.75 to 3.22", "species C": [2.09], "species O": [2.13]}, "height_over_the_clean_face's_outermost_heavy_atom_ang": 0.0, "binding_energy_eV": {"r²SCAN": 453.77, "RPBE": 453.78, "PBEsol": 453.78}, "shifts": [{"from": "the substrate's own line", "eV": {"r²SCAN": 0.04, "RPBE": 0.04, "PBEsol": 0.04}, "initial-state_part_in_r²SCAN_eV": 0.12, "final-state_part_in_r²SCAN_eV": -0.08}], "in_r²SCAN": {"bader_charge_without_and_with_the_hole_e": [0.21, -0.34], "range_of_the_like_atoms'_initial-state_shifts_from_this_one_eV": [-0.03, 0.11], "correction_for_the_hole's_images_already_included_eV": 0.0}}, {"line": "Ti 2p3/2", "atom": "Ti11", "which_is": "surface Ti bonded to 9 Ti, and to Co of the species", "atoms_like_it_with_itself": 1, "bond_lengths_ang": {"Ti": "2.72 to 3.05", "species Co": [2.39]}, "height_over_the_clean_face's_outermost_heavy_atom_ang": 0.0, "binding_energy_eV": {"r²SCAN": 453.62, "RPBE": 453.66, "PBEsol": 453.67}, "shifts": [{"from": "the substrate's own line", "eV": {"r²SCAN": -0.11, "RPBE": -0.08, "PBEsol": -0.07}, "initial-state_part_in_r²SCAN_eV": -0.1, "final-state_part_in_r²SCAN_eV": -0.01}], "in_r²SCAN": {"bader_charge_without_and_with_the_hole_e": [0.32, -0.33], "correction_for_the_hole's_images_already_included_eV": 0.0}}], "agreement_of_the_functionals": {"shifts_whose_sign_they_agree_on": 8, "shifts_whose_sign_they_disagree_on": 0, "other_shifts_within_0.1_eV_of_zero_in_one_or_more": 3, "their_mean_span": "0.12 eV, or 7% of the shifts' mean size"}, "clean_face's_top_atoms'_binding_energies_in_r²SCAN_eV": ["Ti bonded to 9 Ti, 0.0 Å deep: 453.67", "Ti bonded to 12 Ti, 2.2 Å deep: 453.67"], "structure": {"about": "In Å, with z along the outward normal. The atoms with lines are numbered, and the rest of the species and the slab's nearest atoms follow.", "cell_ang": [[11.71, 0.0, 0.0], [-5.855, 10.141, 0.0], [0.0, 0.0, 22.0]], "atoms": ["Co1 0.00 0.00 0.00", "O2 1.91 -1.99 -0.59", "C3 1.84 4.77 -0.73", "C4 1.69 -0.60 -0.57", "C5 -1.76 -0.35 0.99", "C6 -0.78 -1.20 1.59", "O7 0.65 5.44 -0.58", "Ti8 0.38 -1.39 -2.04", "Ti9 -2.32 -1.09 -1.52", "Ti10 2.00 6.58 -1.78", "Ti11 -1.02 1.29 -1.73", "C -0.08 0.98 1.85", "C -1.34 1.02 1.19", "C 0.25 -0.38 2.09", "H 0.51 1.84 2.13", "H -1.91 1.90 0.94", "H -2.78 -0.65 0.70", "H -0.81 -2.28 1.62", "H 1.17 -0.73 2.54", "Ti 3.34 3.86 -1.59", "Ti 1.98 -3.71 -1.67", "Ti 1.84 1.17 -1.59", "Ti 3.42 -1.16 -1.71", "Ti -0.85 6.33 -1.71", "Ti 0.41 3.78 -1.87", "Ti 0.54 -3.05 -4.08", "Ti -1.08 -0.32 -4.05", "Ti 3.48 7.37 -3.95", "Ti -0.97 -3.80 -1.90", "Ti 0.44 7.23 -3.99", "Ti -2.41 2.21 -4.00", "Ti 0.48 2.05 -3.98", "Ti 2.01 -0.34 -4.09", "Ti 0.47 8.97 -1.82", "Ti 1.99 4.77 -4.05", "Ti -3.92 1.35 -1.86", "Ti -3.86 -0.42 -3.93", "Ti -2.49 3.89 -1.83"]}, "run_times": ["the ground state of a slab in VASP, in PBEsol and then RPBE and then r²SCAN (79 atoms): 4,105 s on 16 vCPUs (AMD EPYC).", "a core hole of a slab in VASP, in PBEsol and then RPBE and then r²SCAN, 11 runs (79 atoms): 3,009 to 11,427 s each on 16 vCPUs (AMD EPYC, Intel Xeon)."]}